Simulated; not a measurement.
{"material": "amorphous Al₅₂Hf₃₂Si₁₆ oxynitride with 10% N", "nominal_atomic_percent": {"Al": 19.57, "Hf": 12.04, "N": 6.24, "O": 56.13, "Si": 6.02}, "how_its_cells_were_made": "The learned potential PET-MAD-S 1.6 cooled 6 melts of about 100 atoms (starting temperature 4000 to 4400 K) at 87 to 98 K/ps, with its pressure corrected to DFT's, to 45% of their starting temperature, and then to 300 K in a few ps. VASP, in r²SCAN+rVV10 without spin, then relaxed each glass's atoms and volume at 0 K. Springs kept the hot anions from pairing. So fast a quench leaves more disorder than a real glass has, and the composition may really crystallise or unmix.", "cell": "Number 5 of 6. One cell's values scatter about the glass's.", "atoms_in_the_cell": {"Al": 20, "Hf": 12, "N": 6, "O": 57, "Si": 6}, "structure": {"method": "A learned potential's quench, last relaxed in r²SCAN+rVV10 by our DFT code.", "cubic_cell_side_angstrom": 10.568, "positions_angstrom": {"Al": [[5.36, 6.49, 8.24], [2.66, 1.22, 3.79], [0.32, 8.35, 7.58], [10.39, 6.15, 10.11], [7.73, 1.19, 4.78], [2.07, 4.18, 3.7], [8.84, 1.02, 1.83], [2.53, 4.83, 0.47], [1.74, 7.98, 10.43], [2.31, 5.91, 8.22], [8.95, 4.07, 8.52], [8.39, 10.2, 7.55], [2.18, 0.24, 6.76], [10.49, 0.32, 5.43], [8.87, 5.8, 1.8], [6.79, 4.46, 10.54], [7.42, 1.81, 9.6], [10.56, 6.46, 4.63], [4.96, 2.33, 4.3], [6.88, 3.25, 6.58]], "Hf": [[5.35, 0.74, 7.44], [1.42, 9.1, 3.21], [8.48, 8.75, 3.39], [3.16, 0.15, 0.63], [8.57, 6.49, 6.85], [9.72, 3.5, 4.33], [6.72, 4.69, 3.53], [3.64, 4.13, 6.19], [6.01, 7.19, 0.81], [5.3, 9.59, 3.27], [9.1, 9.03, 10.27], [3.56, 6.66, 3.25]], "N": [[6.99, 5.48, 1.5], [3.73, 10.09, 7.29], [4.98, 10.0, 1.19], [3.12, 2.83, 4.53], [1.7, 6.15, 9.99], [2.68, 9.38, 9.8]], "O": [[0.58, 10.02, 6.97], [7.16, 10.38, 3.79], [2.64, 5.06, 2.25], [3.8, 4.37, 9.93], [1.72, 4.38, 7.25], [9.05, 1.54, 3.52], [10.48, 7.17, 6.3], [10.16, 4.85, 0.87], [10.21, 2.99, 8.13], [2.05, 1.84, 7.42], [8.97, 8.53, 7.88], [10.21, 9.61, 4.17], [1.58, 3.35, 0.36], [6.7, 9.73, 7.06], [9.16, 9.82, 1.6], [8.68, 4.36, 2.89], [4.66, 7.95, 8.82], [1.16, 8.47, 1.41], [7.05, 8.88, 10.42], [2.03, 0.46, 2.32], [8.94, 5.44, 5.24], [1.79, 0.22, 4.96], [3.44, 8.73, 3.24], [7.68, 4.61, 7.41], [2.17, 7.73, 7.73], [8.18, 3.49, 9.94], [0.22, 2.27, 5.73], [0.22, 8.2, 9.43], [7.34, 0.95, 0.77], [3.97, 5.64, 7.59], [3.6, 1.68, 10.13], [4.16, 6.92, 1.26], [7.92, 8.09, 5.31], [5.56, 4.0, 5.58], [3.13, 5.39, 4.81], [6.49, 7.05, 6.99], [5.97, 1.48, 5.59], [5.41, 6.14, 3.67], [5.9, 3.05, 3.04], [7.92, 2.97, 5.18], [9.44, 6.96, 3.15], [5.88, 2.97, 10.16], [0.66, 4.82, 4.59], [4.37, 0.76, 3.66], [1.47, 7.28, 3.97], [6.26, 5.91, 9.62], [0.7, 3.18, 2.82], [7.19, 1.99, 7.81], [5.96, 0.46, 9.36], [9.1, 7.07, 0.44], [8.8, 0.42, 6.02], [9.86, 2.06, 0.92], [9.61, 5.72, 8.59], [4.55, 2.72, 7.87], [6.76, 8.22, 2.45], [5.28, 8.65, 5.1], [8.66, 0.24, 9.2]], "Si": [[4.38, 2.94, 9.52], [3.37, 8.82, 8.38], [6.5, 8.42, 6.06], [0.88, 2.9, 7.16], [0.25, 3.3, 1.22], [6.28, 10.32, 0.23]]}}, "density": {"method": "The volume that VASP's r²SCAN+rVV10 gave after the learned potential's quench.", "known_error": "It was 4% from the measured density (root mean square) in 45 oxide glasses and dense films.", "g_per_cm3": 5.41}, "thermal_conductivity": {"method": "Calculated by the harmonic theory of Allen and Feldman, in r²SCAN+rVV10 without spin, by our plane-wave PAW DFT code. That relaxed the cell's atoms again at its volume, to 0.003 eV/Å, and found its force constants by perturbation theory, at 500 eV and Γ. They were interpolated to 4×4×4 wavevectors, with the long-ranged forces of the Born charges. A mode's diffusivity sums its couplings to the others by the heat flux, and we gave that sum's delta function a Gaussian's standard deviation of 1.4 meV, which is four spacings of the lower half of the modes. The modes have Bose–Einstein statistics, and the structure is frozen at every temperature. Anharmonicity, the long free paths of sound waves, any electrons' heat and a film's interfaces are left out.", "known_error": "It usually reads low, and it failed its check on films. For about 55 bulk oxide glasses at room temperature, it gave a median 0.8 of the measured value, and 0.65 to 1.1 for eight in ten. About a quarter of those were measured as diffusivities, which we multiplied by our own heat capacities. For 19 oxide and nitride films the median was 0.8 too, but that range was 0.5 to 1.6, and it predicted the changes between one laboratory's films no better than assuming none. In–Zn and In–Ga–Zn oxides read 0.45 to 0.75, and no oxide of Hf or Zr could be checked. Other temperatures are nearly unchecked, and the cold values can be much lower still, as Si₃N₄'s was at 100 K.", "at_300_k_w_per_m_k": 0.878, "along_x_y_and_z_at_300_k_w_per_m_k": [0.947, 0.866, 0.819], "by_temperature_w_per_m_k": {"100 K": 0.371, "150 K": 0.551, "200 K": 0.691, "250 K": 0.798, "300 K": 0.878, "400 K": 0.983, "500 K": 1.04, "600 K": 1.08}}, "dielectric_response": {"method": "Perturbation theory in r²SCAN+rVV10 by our DFT code, on a shifted 2×2×2 mesh, with the ions' part from the harmonic modes at Γ. One soft mode can dominate that part in a cell.", "known_error": "These weren't themselves checked against measurements. In 356 oxide cells both constants were a median 2% above those of a method in VASP, whose static constant erred by about 25% against measured oxides. That one was 1.6 to 1.8 times too high for five of nine films with much La or Zr, and only 0.4 to 0.6 of the four highest measured constants, those of Nb₂O₅, SrTa₂O₆, LaLuO₃ and a bismuth borate.", "electronic_dielectric_constant": 3.41, "static_dielectric_constant": 11.1, "mean_born_charges_e": {"Al": 2.87, "Hf": 4.61, "N": -2.38, "O": -2.08, "Si": 3.36}}, "run_times": ["r²SCAN+rVV10 relaxation, perturbation theory with a field and Allen–Feldman sums in our DFT code (101 atoms): 625 s on 16 vCPUs (AMD EPYC)."]}